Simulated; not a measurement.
{"formula": "Ba2OF2", "space_group": "Ibam", "property": "spin–orbit splittings at the band edges", "method": {"name": "r²SCAN with spin–orbit coupling", "program": "dft", "known_error": "In our tests on 11 semiconductors with no atom heavier than tellurium, r²SCAN's split-off energies were typically 5% under the measured ones (in Carrier and Wei, arXiv:cond-mat/0403409), while its gaps are usually too narrow, and its spin splittings have had only one test against measurement (Sakano et al., arXiv:1205.3005)."}, "notes": ["The bands, and so the gap, were made self-consistent with spin–orbit coupling, with no atom moved.", "The crystal has an inversion, which with time reversal keeps every level twofold, so no band's spins are split.", "Coordinates of k are in the reciprocal axes of the conventional cell.", "The remaining notes are on the crystal's structure and ground state.", "The gap in r²SCAN is typically 20 to 30% too narrow, by our tests."], "structure": {"cell": {"a": 6.622, "b": 10.896, "c": 6.546}, "sites": [["Ba", "8j", 0.1845, 0.1362, 0], ["O", "4a", 0, 0, 0.25], ["F", "8g", 0, 0.3003, 0.25]], "relaxed_in": "r²SCAN", "starting_structure": "a calculated one from the Alexandria database"}, "values": {"r²SCAN_gap_without_the_coupling_eV": 3.35, "r²SCAN_gap_with_the_coupling_eV": 3.35, "valence_top_at": "zone-boundary point k = (0, 1, 0)", "conduction_bottom_at": "Γ", "valence_spin_splitting_meV": 0, "valence_spin_splitting_coefficient_α_eV_Å": 0, "conduction_spin_splitting_meV": 0, "conduction_spin_splitting_coefficient_α_eV_Å": 0}, "ground_state": {"method": "r²SCAN", "program": "dft", "energy_above_hull_meV_per_atom": 75, "magnetic_order": "none"}, "notes_on_the_results": {"notes": ["Without the coupling, neither edge is a threefold level that lies clear of the other bands, so no split-off energy is given."]}, "run_times": {"this_property": ["r²SCAN+SOC single point with band energies (10 atoms, 48 k-points, with a search for the band edges over many further k-points): 12 s on 16 vCPUs (AMD EPYC)."]}}